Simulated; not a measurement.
{"formula": "GaP", "space_group": "P4_2/mnm", "property": "orbital make-up of the electronic states", "method": {"name": "r²SCAN, with Löwdin's projections of the states", "program": "our DFT code", "known_error": "In our tests on 61 crystals, our DFT code and VASP agreed within 0.05 eV on a centre and 1 point on a share nine times in ten, but another choice of orbitals often changes a share by 10 to 60% of itself, and typically moves a centre by 0.1 eV, or by 0.3 for an early metal's d and 0.7 for a metal's p."}, "notes": ["Our DFT code projects the states on free atoms' orbitals, made orthogonal by Löwdin's method, and our own script averages over energy, so counts and shares are approximate.", "A shell's centre is the mean energy of the middle 80% of its filled states, over all its element's atoms, and its marks are the means around their 10% and 90% points. Its count includes its share of the bonds, so a formally empty shell has one too.", "Energies are from the valence-band top, and states are counted down to −17 eV. A shell may have gaps between its marks, so its centre is a mean and needn't be a level. Weight in a distant band can pull a mark far out, and the centre too.", "The shares of the highest filled and the lowest empty state are means over any states that are degenerate with them. Those within 0.3 eV can differ, since a flatter band nearby can outweigh that state.", "The rest of the states lies in shells that aren't named, such as most elements' outer s, or in no orbital, as between the atoms.", "The remaining notes are on the crystal's structure and ground state.", "The gap in r²SCAN is typically 20 to 30% too narrow, by our tests."], "values": {"filled_shells": {"Ga 4s": {"electrons_per_atom": 1.0, "centre_eV": -7.15, "lower_mark_eV": -11.8, "upper_mark_eV": -3.6}, "Ga 4p": {"electrons_per_atom": 1.8, "centre_eV": null, "lower_mark_eV": null, "upper_mark_eV": -1.4}, "P 3p": {"electrons_per_atom": 3.7, "centre_eV": -3.01, "lower_mark_eV": -6.5, "upper_mark_eV": -1.0}}, "shares_within_0.3_eV_of_the_valence_band_top_percent": {"P 3p": 85, "Ga 4p": 12, "the rest": 2}, "shares_within_0.3_eV_of_the_conduction_band_bottom_percent": {"Ga 4p": 30, "Ga 4s": 28, "P 3p": 12, "the rest": 30}, "shares_of_the_highest_filled_state_percent": {"P 3p": 89, "Ga 4p": 9, "the rest": 3}, "shares_of_the_lowest_empty_state_percent": {"Ga 4p": 31, "Ga 4s": 29, "P 3p": 7, "the rest": 32}}, "structure": {"cell": {"a": 6.655, "c": 3.859}, "sites": [["Ga", "4f", 0.1758, 0.1758, 0], ["P", "4g", 0.1832, 0.8168, 0]], "relaxed_in": "r²SCAN", "starting_structure": "a calculated one from the Alexandria database"}, "ground_state": {"method": "r²SCAN", "program": "our DFT code", "energy_above_hull_meV_per_atom": 91, "magnetic_order": "none"}, "notes_on_the_results": {"notes": ["Part of Ga 4p lies far down, among the s bands, which pull its lower mark down to −11.1 eV, and can pull its centre too, which comes out at −4.68 eV, so neither is given as a value.", "The remaining notes are on the crystal's structure and ground state.", "The crystal lies 91 meV per atom above another structure of this formula, a measured one (COD 9008846) in space group F-43m."]}, "run_times": {"this_property": ["Our DFT code, r²SCAN single point with density of states (8 atoms, 112 k-points, 1,134-point k-mesh for the density of states): 10 s on 16 vCPUs (AMD EPYC)."]}}